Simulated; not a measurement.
{"fragment": "NH2NH", "formula": "H3N2", "covered_by": "(EtCp)*, 3 in the cell, or 1.6 a nm²", "abbreviations": {"EtCp": "ethylcyclopentadienyl, C7H9"}, "face": "Ir(211)", "about": "Part of a network of reactions for the thermal atomic layer deposition of Ir on itself. The slab was cut from the crystal at rev-vdW-DF2's lattice (a = 3.859 Å), and is 8.5 Å thick, with its lowest 50% of atoms held. It has (111) terraces three atoms wide, between (100) steps. In rev-vdW-DF2's tests of this slab with Cl, CO and an adatom, a finer k-mesh than the energies' moved an energy of adsorption by up to 0.008 eV (0.4%), a wider cell (where the site was the same) by 0.009 eV (0.5%), and more held layers by 0.02 eV (1.2%), where the percentages are of those energies' mean size.", "method": "Plane-wave PAW DFT in our DFT code. rev-vdW-DF2 made the structures and vibrations, from starts that learned potentials proposed, and r²SCAN+rVV10, optB88-vdW and RPBE are single points on those structures. optB88-vdW is close kin to rev-vdW-DF2, so their agreement shows little. RPBE has no dispersion, so it binds large fragments too weakly, to the slab and to each other. A star marks what is adsorbed. Energies are electronic, with no zero-point energy unless they say so. PET-MAD ran with D3 dispersion. The slab is Ir120, with its lowest 60 atoms held, in a cell of 1.82 nm² by 25 Å, with a dipole correction. Its k-mesh is 2×2 shifted for structures and 2×2 shifted for energies, which are extrapolated from a Gaussian smearing of 0.2 eV. Each energy had a search for lower electronic states. rev-vdW-DF2's also tested for a magnet, and the other methods have spin only where it found one. In a bond or a structure the slab's atoms are marked (s) and the layer's (l), and z is from the slab's highest atom under the layer alone. Atoms count as bonded within 1.22 times the sum of their covalent radii plus 0.1 Å, and hollows of different stacking aren't told apart. Wavenumbers are with the slab held still, so by the reduced mass the stretch of a bond to one of its atoms is too low, by up to about half where that atom is much the lighter. The layer is held still too, so the stretch of a heavy atom's bond to one of its light atoms can be several times too low. The layer's copies are spectators, and whatever the equation names is added to them. Every structure has that same count, which stay whole on the slab but are arranged anew, and its energy is taken against the layer alone, as its own search arranged it, which needn't be the lowest way. What is added can squeeze the spectators into the rest of a small cell, which can cost more than on a wide face at this coverage. Only a metal atom that is added, bare or in a complex, may bond to spectators, and not if one of its ligands is their like. Any other bond to one counts as another species, and so as another step. Whether such a layer would form, or last at a process's temperature, isn't tested here.", "the_layer_alone_in_rev-vdW-DF2": {"copies_by_their_bonds": {"C to 1 Ir (×5)": 2, "C to 1 Ir (×4)": 1}}, "known_errors": ["Against 9 binding energies of H, O and small molecules on Ru, Rh and Ir, derived from measurements, the mean absolute error was 0.33 eV (29% of the mean size) in rev-vdW-DF2, 0.49 (43%) in r²SCAN+rVV10, 0.33 (29%) in optB88-vdW and 0.29 (25%) in RPBE. In rev-vdW-DF2, all of them were too strong. RPBE's error is mostly that of NH₃ and two alkanes, which it binds too weakly or not at all. In rev-vdW-DF2, 7 differences between them of over 0.2 eV (0.61 on average) were 25% off, and 100% had the right sign. So rev-vdW-DF2 missed our pass mark (0.2 eV and 25%, with differences under 50% off and 85% right in sign). Trends between faces are barely tested. No measured case had a halogen, a precursor or a large ligand, or was on Mo or a compound.", "That check is of clean faces. Among spectators only two values were checked, water's binding among O on Ru and CO's barrier to burning among O on Rh (with 0.44 of a layer, against the measured 0.5), and the mean absolute error was 0.18 eV (20% of the mean size) in rev-vdW-DF2, 0.33 (37%) in r²SCAN+rVV10, 0.18 (21%) in optB88-vdW and 0.27 (30%) in RPBE. These are too few for a pass.", "A lower arrangement may exist. A fragment that is no step's reactant has seldom had such a start.", "Of 161 random states and tops on covered faces, a search twice as long from another seed found one lower by over 0.1 eV for 29 (18%), by 1.12 eV at most, and only a higher one for 25. It found one for 1 of the 2 that had none.", "In 14 random cases with no spin in the narrower cells, VASP's r²SCAN+rVV10 gave the saddles' heights over their two ends within 0.008 eV of this program's on average (1.0% of their mean size), and 0.04 eV at worst."], "search": "The learned potential PET-MAD relaxed 66 starts, and then 32 changes to the lowest. Some were set aside, as it bonded to a spectator (2 starts). Another learned potential relaxed the lowest again. DFT relaxed 4 of the proposed structures.", "reaction": "2 NH3(g) → NH2NH* + 1.5 H2(g)", "its_energy_eV": {"covered": {"rev-vdW-DF2": 0.32, "r²SCAN+rVV10": 0.28, "optB88-vdW": 0.32, "RPBE": 1.22, "range": "0.94 eV, 176% of their mean size (0.04 eV without RPBE)", "signs": "agree"}, "clean": {"rev-vdW-DF2": 0.06, "r²SCAN+rVV10": -0.01, "optB88-vdW": 0.1, "RPBE": 1.05}}, "rise_from_the_clean_face_eV": {"rev-vdW-DF2": 0.26, "r²SCAN+rVV10": 0.29, "optB88-vdW": 0.22, "RPBE": 0.18, "range": "0.11 eV, 46% of their mean size (0.07 eV without RPBE)", "signs": "agree"}, "in_rev-vdW-DF2": {"bonded": "N to 1 Ir (×2)", "bonded_on_the_clean_face": "N to 2 Ir; N to 1 Ir", "bonds_to_the_slab_Å": {"N1–Ir(s)": [2.0], "N3–Ir(s)": [2.13]}, "own_bonds_Å": {"N1–H2": 1.03, "N1–N3": 1.45, "N3–H4": 1.03, "N3–H5": 1.03}, "bader_charge_e": -0.16, "bader_charges_e": {"N1": -0.63, "H2": 0.36, "N3": -0.67, "H4": 0.39, "H5": 0.39}, "work_function_eV": {"the_layer_alone": 4.12, "with_it": 3.86}, "wavenumbers_cm-1": "74 150 218 424 464 584 642 857 1071 1149 1347 1528 3257 3310 3367", "to_the_nearest_spectators_Å": ["H4–H(l) 2.49", "N1–H(l) 3.11", "N1–H(l) 3.37"], "structure_Å": "N1 0.00 0.00 1.69; H2 1.00 -0.22 1.81; N3 -0.14 1.45 1.70; H4 0.78 1.92 1.63; H5 -0.62 1.74 2.56; Ir(s) -0.71 -0.68 -0.05; Ir(s) -1.23 1.98 -0.06; H(l) 2.07 4.02 1.91; H(l) -2.85 -0.72 2.68; H(l) -1.59 -2.93 2.21"}, "notes": ["Some of the clean face's values are from a cell of another width."], "run_times": ["a search for a fragment's layers with the learned potential PET-MAD (280 atoms): 9,107 s on 16 vCPUs (Intel Xeon).", "anneals by molecular dynamics, and relaxations with a learned potential, and not DFT (168 atoms): 125 s on one shared H100.", "relaxations with a learned potential, and not DFT, 2 runs (168 to 173 atoms): 2 to 3 s each on one shared H100.", "rev-vdW-DF2 relaxation of a slab in our DFT code, 8 runs (168 to 173 atoms): 459 to 2,097 s each on 16 vCPUs (AMD EPYC, Intel Xeon).", "rev-vdW-DF2 single point on a slab in our DFT code, with a search for lower electronic states, 5 runs (168 to 173 atoms): 85 to 662 s each on 16 vCPUs (AMD EPYC, Intel Xeon).", "a search for a fragment's poses with the learned potential PET-MAD (125 atoms): 336 s on 16 vCPUs (Intel Xeon).", "a search for a fragment's poses among spectators with the learned potential PET-MAD (173 atoms): 623 s on 16 vCPUs (AMD EPYC).", "r²SCAN+rVV10 single point on a slab in our DFT code, with a search for lower electronic states, 2 runs (168 to 173 atoms): 401 to 577 s each on 16 vCPUs (Intel Xeon).", "optB88-vdW single point on a slab in our DFT code, with a search for lower electronic states, 2 runs (168 to 173 atoms): 125 to 319 s each on 16 vCPUs (Intel Xeon).", "RPBE single point on a slab in our DFT code, with a search for lower electronic states, 2 runs (168 to 173 atoms): 91 to 146 s each on 16 vCPUs (Intel Xeon).", "rev-vdW-DF2 force constants of an adsorbate by finite differences in our DFT code (173 atoms): 2,392 s on 16 vCPUs (Intel Xeon)."]}